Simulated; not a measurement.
{"formula": "LiSrCoF6", "space_group": "P2_1/c", "property": "altermagnetism and spin splitting", "method": {"name": "r²SCAN+U (U = 2.3 eV on Co)", "program": "dft", "known_error": "Its classing of a given order agreed with a second analysis for all 137 antiferromagnets in our tests, so it is as sure as the calculated order and structure."}, "notes": ["These values belong to the calculated collinear order, which may well not be the real one, and another order would have others.", "The remaining notes are on the crystal's structure and ground state.", "In our tests on five chlorides and bromides, the gap in r²SCAN with a U was up to 1.5 eV too narrow. We have tested no fluoride, whose gap may be several eV too narrow.", "r²SCAN+U can choose the wrong magnetic order, or give one to a crystal that really has none."], "caution": "Some of these results are doubtful; see the notes after them.", "values": {"is_altermagnet": false, "largest_spin_moment_within_a_sphere_μB": 3.13, "best_other_order_less_best_altermagnet_meV_per_magnetic_atom": -0.3}, "structure": {"cell": {"a": 5.317, "b": 8.605, "c": 10.236, "beta": 93.13}, "sites": [["Li", "4e", 0.2085, 0.0793, 0.2525], ["Sr", "4e", 0.2514, 0.7, 0.501], ["Co", "4e", 0.2934, 0.0825, 0.7415], ["F", "4e", 0.0228, 0.0443, 0.863], ["F", "4e", 0.1127, 0.2334, 0.6364], ["F", "4e", 0.1376, 0.5833, 0.1529], ["F", "4e", 0.3842, 0.2439, 0.3476], ["F", "4e", 0.4081, 0.5965, 0.8547], ["F", "4e", 0.5137, 0.5358, 0.3646]], "relaxed_in": "r²SCAN+U (U = 2.3 eV on Co)", "starting_structure": "a measured one from the Crystallography Open Database"}, "ground_state": {"method": "r²SCAN+U", "program": "dft", "energy_above_hull_meV_per_atom": 0, "magnetic_order": "antiferromagnetic", "kind_of_order_is_decided_in_this_method": false}, "notes_on_the_results": {"notes": ["In the calculated order, spins are parallel out to 4.83 Å, and opposed in all of the Co–Co pairs at 5.32 Å and in none at 5.70 Å. The real crystal's pattern can be another.", "It isn't an altermagnet, since a translation takes one spin's atoms to the other's, which makes the two spins' bands the same at every k-point. Of the orders that were searched, the best altermagnet lies within 0.5 meV per Co of it, which is too close to rank. That compares the best order of each sort on the structure and k-points of the search's rougher runs, and so leaves out what each gains by relaxing.", "The remaining notes are on the crystal's structure and ground state.", "The magnetic order is undecided, since the lowest states are too close to rank with confidence."]}}